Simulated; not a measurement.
{"formula": "Ti3IrPd2", "space_group": "P4/mmm", "property": "magnetic ground state among collinear orders", "method": {"name": "r²SCAN", "program": "dft", "known_error": "On metals with no moment on V to Ni or in an f shell in our tests, it told rightly whether a magnet has a net moment or is an antiferromagnet in 4 of 7, gave moments to 7 of 18 that have no magnetic order, and made weak magnets' moments several times too large. Its competing phases and elements may have used any of our builds. Put on one zero, their energies agreed within 0.13 meV per atom in nine of ten, but about one magnetic run in fifty ended in another state."}, "notes": ["The moments are spins alone, and a site's is that within a sphere whose radius is about 0.4 of its atom's shortest bond.", "A label such as Ti1 counts that element's sites, in the structure's order.", "The values with spin–orbit coupling rest on a further run, with no atom moved and the spins started along c. All the others leave it out.", "r²SCAN can give a metal moments that are too large, or that the real one lacks, and can choose the wrong order."], "caution": "Some of these results are doubtful; see the notes after them.", "values": {"magnetic_order": "antiferromagnetic", "kind_of_order_is_decided_in_this_method": false, "net_moment_μB_per_formula_unit": 0.0, "site_moments_μB": {"Ti1": [0.69, -0.69], "Ti2": [0.42, -0.42]}, "with_spin_orbit": {"sizes_of_spin_moments_μB": {"Ti": {"from": 0.39, "to": 0.7}}}, "without_it_on_the_same_k_points": {"sizes_of_spin_moments_μB": {"Ti": {"from": 0.39, "to": 0.7}}}, "list_of_orders": [{"order": "the ground state's order (spins opposed in none of the Ti1–Ti1 pairs at 2.87 Å, all of the Ti2–Ti2 pairs at 3.52 Å and all of the Ti1–Ti2 pairs at 3.82 Å)", "energy_meV_per_magnetic_atom": -9.8}, {"order": "spins opposed in none of the Ti1–Ti1 pairs at 2.87 Å, all of the Ti2–Ti2 pairs at 3.52 Å and half of the Ti1–Ti2 pairs at 3.82 Å", "energy_meV_per_magnetic_atom": -7.9}, {"order": "spins opposed in none of the Ti1–Ti1 pairs at 2.87 Å, all of the Ti2–Ti2 pairs at 3.52 Å and none of the Ti1–Ti2 pairs at 3.82 Å", "energy_meV_per_magnetic_atom": -7.8}, {"order": "parallel spins", "energy_meV_per_magnetic_atom": 0}]}, "structure": {"cell": {"a": 2.868, "c": 11.171}, "sites": [["Ti", "1a", 0, 0, 0], ["Ti", "2g", 0, 0, 0.3423], ["Ir", "1d", 0.5, 0.5, 0.5], ["Pd", "2h", 0.5, 0.5, 0.1697]], "relaxed_in": "r²SCAN", "starting_structure": "a calculated one from the Alexandria database"}, "ground_state": {"method": "r²SCAN", "program": "dft", "energy_above_hull_meV_per_atom": 38}, "notes_on_the_results": {"notes": ["By their coarse meshes of k-points, the list's energies can be several meV off.", "The magnetic order is undecided, since the lowest states are too close to rank with confidence. One of them has a net moment of 1.0 μB per formula unit, and the values are for another. Spins are parallel out to 2.87 Å, and opposed in all of the Ti2–Ti2 pairs at 3.52 Å and in all of the Ti1–Ti2 pairs at 3.82 Å. The spins form alternating (001) layers, 3.5 to 3.8 Å apart.", "This is the lowest state found from 14 collinear starts. The list's distances and energies, per Ti, are from rougher runs with fewer k-points, on the structure relaxed from parallel spins. With the full k-points, and relaxed only where that promised a gain, this state lies 9.5 meV per Ti below parallel spins. Relaxing this order promised next to no gain, so its structure is the one to which the parallel start relaxed. The list leaves out further states, from −2.0 up."]}}